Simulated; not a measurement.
{"property": "core-level binding energies and their shifts (XPS)", "surface": "chlorinated rutile TiO₂(110), with 2.6 terminal Cl and 2.6 bridging Cl per nm²", "species": "RuO4 (ruthenium tetroxide), adsorbed whole. 2 of its O are each bonded to 1 Ti of the surface.", "structure_from": "r²SCAN+rVV10 in our DFT code relaxed it, after a search with a learned potential. It's the lowest structure found in which the adsorbate stays whole, and its reactions, which may lead lower, weren't searched for. In that functional it lies at -1.19 eV from the clean slab and the free adsorbate.", "series": ["Core levels after adsorption of compounds of Ru on chlorinated rutile TiO₂(110), with 2.6 terminal Cl and 2.6 bridging Cl per nm², changing the ligands", "Core levels after adsorption of RuO4 on rutile TiO₂(110), changing how the surface is ended"], "slab": "The slab was cut from the bulk crystal, with 3 trilayers, of which the lowest is held. Some of the top layer's O were each exchanged for two Cl, at places that were sought with the learned potential PET-MAD and ranked in r²SCAN+rVV10. Its back has split water, which stands in for the crystal below. Here its cell has 79 O, 12 H, 36 Ti, 6 Cl and Ru in all, on 1.15 nm², which makes 0.87 of the added species per nm². Binding on this face swings with the number of layers. On the bare slab, split water is bound about 0.1 eV (8%) more strongly than the mean for six and seven layers, and NH₃ within 2% of it. The slab's lowest empty level lies in its lower half, about 0.2 eV inside the upper half's gap. Its Cl are crowded, as close as about 3 Å, so taking one off also releases strain.", "definition": "A binding energy is the energy that takes one electron out of that atom's core shell, with the other electrons relaxed and the nuclei held, as in the main line of an X-ray photoelectron spectrum (XPS). It counts from the clean face's vacuum level, with the substrate's own lines held where they are on the clean face, as spectra are aligned in practice. A measured spectrum counts from the sample's Fermi level, and so lies several eV lower, so it's the distances between the lines here, the substrate's included, that compare with one. A shift is this line less the other, so that a positive one is a higher binding energy. Its initial-state part is the change in the depth of the shell's Kohn–Sham level without a hole, and its final-state part is the rest, which is negative where the hole is better screened. Satellites, multiplets and vibrations are left out.", "method": "Plane-wave PAW DFT in VASP 6.6.1, in r²SCAN, HSE06 and PBEsol, all on that one structure, with a cutoff of 450 eV, real-space projectors, Gaussian smearing of 0.05 eV, a shifted 2×2 mesh, and the Coulomb kernel cut off across the vacuum. The PAW files are O, H, Ti_sv, Cl_GW and Ru. Each energy is the difference of two self-consistent total energies, with and without the hole (ΔSCF). The hole is spherical and has no spin, and the rest of the core is frozen. The runs have no spin. The electron leaves the slab. Our own classical correction turns the thin slab, with a hole in every cell, into a thick solid with one hole. It treats the hole as a charge in a layered dielectric (after Komsa and Pasquarello, Phys. Rev. Lett. 110, 095505, 2013), whose permittivity is the slab's own answer to a field in r²SCAN. With a hole the bands' fillings are held, with few or no empty bands, so VASP's warnings of too few bands and of their order are expected. The energy is minimised until a step gains under 3 meV, or for at most 16 steps (twice, if those still gain over 30), in PBEsol from the ground state's orbitals, and then in each other functional from the last one's. That aims at the state which grows out of the ground state, though where the hole pulls an empty level down, electrons can drift into it. HSE06 took one point of that mesh, plus r²SCAN's change from there to the whole mesh. Charges are Bader's, from critic2, and count the hole's own. They're only a rough guide to a shift, since a hole makes its atom's basin swell, and the border between two atoms of one element moves easily. So a species' gain of Bader electrons overstates what the hole draws from the slab, most of all where its atom is bonded to the surface. A bond here is a distance within about 0.4 Å of the sum of two covalent radii.", "scale": "The calculation gives only differences, so each functional is made to match one measured line of each element, which no shift depends on: Ru 3d5/2 at 280 eV from the Fermi level in ruthenium (as given by the X-Ray Data Booklet), with HSE06 made to match r²SCAN on RuCp2 gas instead; O 1s at 539.9 eV in H2O gas (as given by Ozaki et al., 2016); Ti 2p3/2 at 453.8 eV from the Fermi level in titanium (as given by the X-Ray Data Booklet), with HSE06 made to match r²SCAN on TiCl4 gas instead. ", "known_errors": "Our lab check was on OH, water and small molecules on oxides, half of them on TiO₂. r²SCAN missed 14 measured shifts between two lines of one element in one sample by 0.30 eV on average, or 11% of their mean size (HSE06 by 0.31 eV and PBEsol by 0.29 eV), and by 1.1 at most, and had the right sign in 14 of the 14 of 0.2 eV or more. It missed 4 distances between lines of unlike elements by 0.34 eV on average, or 0.16% (HSE06 by 0.26 eV and PBEsol by 0.53 eV), and by 0.5 at most. That met our own marks. It had no case like this one, with such a species on this sort of substrate, so these values' errors may be larger. A transition metal's own line in a compound is less sure: r²SCAN missed 6 measured shifts of Ti, Cr, Fe and Co between gases by 0.45 eV on average, or 18% (HSE06 by 0.30 eV). The scale of Ru and Ti is set in a metallic crystal, and carries over to other materials less well. On such scales r²SCAN's binding energies of gases were off from measurements by -0.1 to +0.1 eV for Sn, -1.2 to -0.3 eV for Ti, -1.1 to -0.3 eV for Cr, +0.3 to +0.4 eV for Fe and +0.2 to +0.9 eV for Co (at most 0.3%), and no other element was tested. A distance between such a line and another element's has that error too, and shifts between like compounds should be surer. On the molecules by which we chose the PAW files, r²SCAN's shifts differed on average from those of all-electron PySCF, whose whole core relaxes, by 0.34 eV for Ru (5%; 3 molecules; 0.07 eV in the final-state part alone), 0.03 eV for O (2%; 8 molecules; 0.05 eV in the final-state part alone) and 0.09 eV for Ti (3%; 3 molecules; 0.10 eV in the final-state part alone). In tests on a few insulators and semiconductors, a line moved by 0.03 eV on average and 0.16 at most with the holes twice as far apart, at the same coverage (21 holes, in PBEsol); by 0.03 eV on average and 0.10 at most with a thicker slab (9 holes, in PBEsol); by 0.01 eV on average and 0.08 at most with a finer k-mesh (15 holes, in PBEsol); by 0.03 eV on average and 0.13 at most with a cutoff of 600 eV and exact projectors (9 holes, in r²SCAN). Between our thin slabs of one compound, the distance of the substrate's own lines from each other varies by up to about 0.4 eV (0.7 in SrTiO₃). No shift of a surface species from a free molecule was checked against measurements, and such a one also has the error of the face's vacuum level. The lines are for this coverage, and include the field of the species in the other cells. In three PBEsol tests outside metals, a quarter of the coverage moved a line by 0.14 to 0.37 eV, or 14 to 27% of the species' change to the vacuum level. A line also depends on its structure: bonds 0.02 Å shorter moved one molecule's Hf 4f by 0.22 eV.", "substrate": {"about": "Its own lines are of a hole on one atom near the clean slab's middle, which is only 6 Å under its outermost atoms, moved by their initial-state shifts to the mean of that element's atoms there.", "doubt": "The energy of the hole in Ti was slow to settle, so such a line, and the shifts from it, are less sure.", "binding_energy_eV": {"Ti 2p3/2": {"r²SCAN": 464.34, "HSE06": 464.74, "PBEsol": 463.78}, "O 1s": {"r²SCAN": 536.58, "HSE06": 536.67, "PBEsol": 536.53}}, "standard_deviation_of_those_atoms'_levels_in_r²SCAN_eV": {"Ti": 0.13, "O": 0.11}, "electronic_permittivity_in_the_slab's_middle_in_r²SCAN": 6.2, "change_of_the_vacuum_level_from_the_clean_face's_in_r²SCAN_eV": -0.4}, "lines": [{"line": "Ru 3d5/2", "atom": "Ru1", "which_is": "Ru in RuO4, bonded to 4 O", "atoms_like_it_with_itself": 1, "bond_lengths_ang": {"O": [1.67, 1.67, 1.7, 1.71]}, "height_over_the_clean_face's_outermost_heavy_atom_ang": 0.6, "doubt": "Its energy was slow to settle, probably as electrons drifted into a level that the hole pulls down. So every functional's value may include some or all of that transfer, and a measured line may be split, or lie higher. The functionals differ by over 1 eV, which is far more than usual.", "binding_energy_eV": {"r²SCAN": 293.49, "HSE06": 294.34, "PBEsol": 292.58}, "shifts": [{"from": "free RuO4's Ru bonded to 4 O", "eV": {"r²SCAN": -2.16, "HSE06": -1.87, "PBEsol": -2.26}, "initial-state_part_in_r²SCAN_eV": 1.12, "final-state_part_in_r²SCAN_eV": -3.28}], "in_r²SCAN": {"bader_charge_without_and_with_the_hole_e": [2.2, 1.68], "species'_gain_of_bader_electrons_with_the_hole": 0.82, "correction_for_the_hole's_images_already_included_eV": 2.71}}, {"line": "O 1s", "atom": "O2", "which_is": "O in RuO4, bonded to Ru, and to Ti of the surface", "atoms_like_it_with_itself": 2, "bond_lengths_ang": {"Ru": [1.71], "surface Ti": [2.28]}, "height_over_the_clean_face's_outermost_heavy_atom_ang": -0.4, "doubt": "Its energy was slow to settle, probably as electrons drifted into a level that the hole pulls down. So every functional's value may include some or all of that transfer, and a measured line may be split, or lie higher. ", "binding_energy_eV": {"r²SCAN": 538.11, "HSE06": 538.38, "PBEsol": 538.08}, "shifts": [{"from": "the substrate's own line", "eV": {"r²SCAN": 1.53, "HSE06": 1.7, "PBEsol": 1.55}, "initial-state_part_in_r²SCAN_eV": 2.14, "final-state_part_in_r²SCAN_eV": -0.61}, {"from": "free RuO4's O bonded to Ru", "eV": {"r²SCAN": -1.21, "HSE06": -1.01, "PBEsol": -1.34}, "initial-state_part_in_r²SCAN_eV": 1.24, "final-state_part_in_r²SCAN_eV": -2.45}], "in_r²SCAN": {"bader_charge_without_and_with_the_hole_e": [-0.67, -0.51], "species'_gain_of_bader_electrons_with_the_hole": 0.57, "range_of_the_like_atoms'_initial-state_shifts_from_this_one_eV": [0.0, 0.07], "correction_for_the_hole's_images_already_included_eV": 2.77}}, {"line": "O 1s", "atom": "O3", "which_is": "O in RuO4, bonded to Ru", "atoms_like_it_with_itself": 2, "bond_lengths_ang": {"Ru": [1.67]}, "height_over_the_clean_face's_outermost_heavy_atom_ang": 1.6, "doubt": "Its energy was slow to settle, probably as electrons drifted into a level that the hole pulls down. So every functional's value may include some or all of that transfer, and a measured line may be split, or lie higher. ", "binding_energy_eV": {"r²SCAN": 538.06, "HSE06": 538.42, "PBEsol": 537.95}, "shifts": [{"from": "the substrate's own line", "eV": {"r²SCAN": 1.48, "HSE06": 1.75, "PBEsol": 1.42}, "initial-state_part_in_r²SCAN_eV": 2.21, "final-state_part_in_r²SCAN_eV": -0.73}, {"from": "free RuO4's O bonded to Ru", "eV": {"r²SCAN": -1.26, "HSE06": -0.96, "PBEsol": -1.46}, "initial-state_part_in_r²SCAN_eV": 1.33, "final-state_part_in_r²SCAN_eV": -2.59}], "in_r²SCAN": {"bader_charge_without_and_with_the_hole_e": [-0.49, -0.37], "species'_gain_of_bader_electrons_with_the_hole": 0.6, "correction_for_the_hole's_images_already_included_eV": 2.83}}, {"line": "Ti 2p3/2", "atom": "Ti4", "which_is": "surface Ti bonded to 5 O, and to O of the species", "atoms_like_it_with_itself": 2, "bond_lengths_ang": {"O": [1.79, 1.92, 1.94, 1.95, 1.97], "species O": [2.34]}, "height_over_the_clean_face's_outermost_heavy_atom_ang": -2.7, "doubt": "Its energy was slow to settle, probably as electrons drifted into a level that the hole pulls down. So every functional's value may include some or all of that transfer, and a measured line may be split, or lie higher. ", "binding_energy_eV": {"r²SCAN": 464.19, "HSE06": 464.51, "PBEsol": 463.64}, "shifts": [{"from": "the substrate's own line", "eV": {"r²SCAN": -0.15, "HSE06": -0.23, "PBEsol": -0.14}, "initial-state_part_in_r²SCAN_eV": -0.27, "final-state_part_in_r²SCAN_eV": 0.12}], "in_r²SCAN": {"bader_charge_without_and_with_the_hole_e": [2.3, 2.09], "range_of_the_like_atoms'_initial-state_shifts_from_this_one_eV": [0.0, 0.14], "correction_for_the_hole's_images_already_included_eV": 2.62}}], "agreement_of_the_functionals": {"shifts_whose_sign_they_agree_on": 6, "shifts_whose_sign_they_disagree_on": 0, "their_mean_span": "0.30 eV, or 23% of the shifts' mean size"}, "clean_face's_top_atoms'_binding_energies_in_r²SCAN_eV": ["Ti bonded to 5 O and Cl, 2.5 Å deep: 464.18", "O bonded to 2 Ti, 1.2 Å deep: 536.30", "Ti bonded to 4 O and 2 Cl, 2.6 Å deep: 464.21", "Ti bonded to 6 O, 2.3 Å deep: 463.89", "O bonded to 3 Ti, 2.4 Å deep: 536.58", "Ti bonded to 5 O, 2.7 Å deep: 464.13"], "structure": {"about": "In Å, with z along the outward normal. The atoms with lines are numbered, and the rest of the species and the slab's nearest atoms follow.", "cell_ang": [[10.972, 0.0, 0.0], [3.312, 10.46, 0.0], [0.0, 0.0, 23.0]], "atoms": ["Ru1 0.00 0.00 0.00", "O2 -1.10 -0.81 -1.02", "O3 0.81 -1.10 0.97", "Ti4 1.19 0.92 -3.35", "O -0.82 1.11 0.95", "O 1.10 0.81 -1.01", "O 1.16 0.91 -5.14", "O 3.09 0.75 -3.12", "O 1.61 2.80 -3.11", "O 0.73 -0.96 -3.12", "O -0.76 1.07 -3.09", "Ti -1.24 -0.82 -3.30", "O -1.66 -2.69 -3.08", "O -3.14 -0.68 -3.10", "Ti 3.55 2.67 -2.91", "Cl 3.47 2.56 -0.69", "Cl -3.65 -2.58 -0.67", "Cl 3.11 -1.73 -1.27", "Cl -3.14 1.72 -1.27", "Cl -0.70 3.58 -1.28", "O 0.72 -3.42 -1.91", "O -0.74 3.52 -4.37", "O 3.09 -1.69 -4.39", "O 3.55 2.65 -5.08", "O -1.19 -0.81 -5.12", "Ti 2.45 1.85 -6.43", "Ti -0.01 0.04 -6.54", "Ti -1.91 2.68 -3.25", "Ti -3.59 -2.58 -2.89", "Ti 4.33 -0.79 -3.12"]}, "run_times": ["the ground state of a slab in VASP, in PBEsol and then r²SCAN, with its answer to a field (134 atoms): 1,519 s on 16 vCPUs (AMD EPYC).", "the ground state of a slab in VASP, in PBEsol and then r²SCAN and then HSE06 (134 atoms): 4,555 s on 16 vCPUs (Intel Xeon).", "a core hole of a slab in VASP, in PBEsol and then r²SCAN, 4 runs (134 atoms): 742 to 1,619 s each on 16 vCPUs (AMD EPYC).", "a core hole of a slab in VASP, in PBEsol and then r²SCAN and then HSE06, 4 runs (134 atoms): 3,124 to 5,177 s each on 16 vCPUs (AMD EPYC, Intel Xeon)."]}